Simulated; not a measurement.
{"formula": "Mn3Rh4Ge", "space_group": "I4/mmm", "property": "magnetic ground state among collinear orders", "method": {"name": "r²SCAN", "program": "dft", "known_error": "On metals of V to Ni other than oxides and halides in our tests, it told rightly whether a magnet has a net moment or is an antiferromagnet in 82 of 96, made strong magnets' net moments 14% too large on average, and gave moments to 13 of 22 that have no magnetic order. Its competing phases and elements may have used any of our builds. Put on one zero, their energies agreed within 0.13 meV per atom in nine of ten, but about one magnetic run in fifty ended in another state."}, "notes": ["The moments are spins alone, and a site's is that within a sphere whose radius is about 0.4 of its atom's shortest bond.", "A label such as Mn1 counts that element's sites, in the structure's order.", "The polarisation is averaged over about 0.1 eV.", "Moments that are too large can reverse the polarisation's sign, as they do in iron.", "In our tests r²SCAN made most magnetic metals' net moments too large, a few by over half. A weak moment can be several times too large, and even a large one may not be real.", "r²SCAN's large moments on Mn made several metals' volumes over 5% too large in our tests."], "caution": "Some of these results are doubtful; see the notes after them.", "values": {"magnetic_order": "ferromagnetic", "kind_of_order_is_decided_in_this_method": true, "net_moment_μB_per_formula_unit": 13.46, "magnetisation_T": 1.42, "site_moments_μB": {"Mn1": 3.79, "Mn2": 3.89, "Rh": 0.48, "Ge": -0.04}, "spin_polarisation_at_fermi_level_percent": 57, "list_of_orders": [{"order": "parallel spins", "energy_meV_per_magnetic_atom": 0}, {"order": "spins opposed in half of the Mn2–Mn2 pairs at 3.02 Å and none of the Mn1–Mn2 pairs at 3.02 Å", "energy_meV_per_magnetic_atom": 41}, {"order": "spins opposed in none of the Mn2–Mn2 pairs at 3.02 Å and half of the Mn1–Mn2 pairs at 3.02 Å", "energy_meV_per_magnetic_atom": 46}, {"order": "spins opposed in all of the Mn2–Mn2 pairs at 3.02 Å and half of the Mn1–Mn2 pairs at 3.02 Å", "energy_meV_per_magnetic_atom": 58}]}, "structure": {"cell": {"a": 4.273, "c": 12.127}, "sites": [["Mn", "2a", 0, 0, 0], ["Mn", "4e", 0, 0, 0.2494], ["Rh", "8g", 0, 0.5, 0.1221], ["Ge", "2b", 0, 0, 0.5]], "relaxed_in": "r²SCAN", "starting_structure": "a calculated one from the Alexandria database"}, "ground_state": {"method": "r²SCAN", "program": "dft", "energy_above_hull_meV_per_atom": 3}, "notes_on_the_results": {"notes": ["By their coarse meshes of k-points, the list's energies can be several meV off.", "This is the lowest state found from 12 collinear starts. The list's distances and energies, per Mn, are from rougher runs with fewer k-points, on the structure relaxed from parallel spins. With the two compared states relaxed and with the full k-points, the best other state lies 39 meV per Mn higher. The list leaves out further states, from +50 up."]}}